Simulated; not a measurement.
{"material": "amorphous Zr₀.₆Ca₀.₄O₁.₆ on GaN", "family": "amorphous insulators on GaN and silicon carbide", "design": {"channel": "GaN", "host": "Zr", "guest": "Ca", "share": 0.4, "nitrogen": 0}, "what": "one cell of amorphous Zr₀.₆Ca₀.₄O₁.₆", "formula": "Ca16Zr24O64", "method": "Quenched from the melt with the learned potential PET-MAD, which also gave the vibrations, and relaxed with its cell in r²SCAN (our DFT code). The gap with vibrations is from one snapshot, so its difference from the gap at rest is noisy. A gap is at Γ. It passes over one filled level for every 20 anions, and up to as many empty ones that are spread over fewer than ten atoms. The optical permittivity is from r²SCAN in VASP.", "check_against_measurements": {"summary": "Barriers for holes were compared with 18 photoemission values from three groups, mostly of simple oxides on GaN. A change of insulator within one group's values was 0.63 eV off, against 1.03 eV for predicting no change, but among the metal oxides alone it was hardly better than predicting no change. Barriers for electrons failed the same check (1.6 eV off, no better than no change), and oxynitrides, the interface's own dipole and the other properties are unchecked.", "properties": {"barrier for holes": {"bar": "missed, with an error in a change of 0.63 eV, where 0.5 was allowed and predicting no change gives 1.03", "least_change_taken_as_resolved": "0.65 eV"}}, "failed": {"barrier for electrons": "an error in a change of 1.63 eV, against a bar of 0.50 and 1.60 for predicting no change"}}, "known_limit": "Against 12 measured cases on GaN and SiC, ten of this method's conduction edges were within about 0.8 eV, as often high as low. MgO's was about 3 eV too low, and that of an oxide of Al and Ti 1.5 eV too high. So a change in the barrier for electrons between insulators was no better than predicting none.", "caveats": ["By our own rule, a cell is partly crystallised if its cations' strongest Bragg peak is over half a perfect crystal's. Glassy ones have 0.15 to 0.4 of it, and some lie between.", "The hybrid's gaps of these glasses can miss those of real films by about 2 eV either way. Silica's is 9.9 eV against a measured 8.9 (Afanas'ev and Stesmans, 2000), and MgO's barriers on GaN are 2.3 eV for holes and 0.1 for electrons, against a measured 1.2 and 2.8 (Supardan and colleagues, 2019)."], "quench_ps": 13.8, "partly_crystallised": false, "density_g_cm3": 4.21, "optical_permittivity_zz": 3.808, "gap_ev": {"r2scan": 4.3, "hse06": 5.313, "dielectric_dependent_pbe0": 6.182, "dielectric_dependent_pbe0_with_vibrations": 5.938}, "cations": {"Ca": {"anions_around": 5.875, "median_bond_angstrom": 2.376}, "Zr": {"anions_around": 5.875, "median_bond_angstrom": 2.11}}, "largest_force_left_ev_angstrom": 0.044, "structure_from_learned_potential": {"lattice_angstrom": [[11.562, 0.0, 0.0], [0.0, 11.562, 0.0], [0.0, 0.0, 11.562]], "sites_fractional": [["Ca", 0.7213, 0.0829, 0.2573], ["O", 0.0223, 0.5926, 0.3995], ["O", 0.5615, 0.9788, 0.2028], ["Ca", 0.4783, 0.2662, 0.1921], ["Zr", 0.669, 0.6904, 0.3479], ["O", 0.0262, 0.2983, 0.0912], ["O", 0.8317, 0.7665, 0.3362], ["Zr", 0.3625, 0.508, 0.6616], ["O", 0.8051, 0.6684, 0.7142], ["O", 0.6437, 0.8524, 0.7359], ["O", 0.0853, 0.3463, 0.4699], ["Zr", 0.4334, 0.5686, 0.222], ["O", 0.6804, 0.2909, 0.5431], ["O", 0.3599, 0.1688, 0.0541], ["Zr", 0.8977, 0.1855, 0.7918], ["Ca", 0.7221, 0.6365, 0.0211], ["Zr", 0.9706, 0.682, 0.2637], ["O", 0.4551, 0.3943, 0.7853], ["Ca", 0.1723, 0.8318, 0.571], ["Zr", 0.3872, 0.2456, 0.902], ["O", 0.3202, 0.5823, 0.8151], ["Ca", 0.2198, 0.3148, 0.1276], ["Zr", 0.6807, 0.2752, 0.9837], ["O", 0.6679, 0.6917, 0.5229], ["O", 0.2825, 0.8663, 0.059], ["O", 0.9515, 0.4946, 0.6199], ["O", 0.6191, 0.6036, 0.1971], ["Zr", 0.1062, 0.4976, 0.5254], ["O", 0.3568, 0.4219, 0.2198], ["O", 0.7585, 0.0652, 0.7364], ["O", 0.5238, 0.378, 0.0122], ["O", 0.0965, 0.7842, 0.8825], ["Zr", 0.234, 0.0854, 0.3773], ["Ca", 0.8667, 0.6563, 0.5273], ["O", 0.2598, 0.6143, 0.5328], ["Zr", 0.9712, 0.1837, 0.2227], ["O", 0.8581, 0.8029, 0.0188], ["O", 0.8823, 0.2009, 0.6123], ["Zr", 0.9402, 0.4332, 0.0215], ["Ca", 0.8862, 0.3337, 0.4716], ["O", 0.0634, 0.1728, 0.7848], ["Ca", 0.8529, 0.875, 0.706], ["Zr", 0.4844, 0.971, 0.3479], ["Zr", 0.0006, 0.696, 0.9797], ["Zr", 0.8352, 0.4891, 0.7588], ["O", 0.2307, 0.9043, 0.7292], ["Ca", 0.1521, 0.4373, 0.8442], ["O", 0.8086, 0.9554, 0.5307], ["O", 0.09, 0.7139, 0.1344], ["Zr", 0.7336, 0.1054, 0.5666], ["Zr", 0.5933, 0.3096, 0.707], ["Ca", 0.2941, 0.783, 0.8718], ["Zr", 0.5993, 0.0086, 0.8107], ["O", 0.4694, 0.3932, 0.5714], ["O", 0.8957, 0.5759, 0.1454], ["O", 0.6607, 0.2246, 0.1432], ["O", 0.8901, 0.0488, 0.1413], ["O", 0.3755, 0.8771, 0.5087], ["O", 0.1101, 0.0034, 0.4777], ["O", 0.5628, 0.1964, 0.865], ["O", 0.7414, 0.3298, 0.7978], ["O", 0.142, 0.1775, 0.2644], ["O", 0.5064, 0.5792, 0.3954], ["O", 0.4017, 0.1327, 0.3206], ["O", 0.0781, 0.5324, 0.9898], ["O", 0.9813, 0.8121, 0.5611], ["O", 0.5591, 0.1312, 0.652], ["Zr", 0.6134, 0.4583, 0.4785], ["O", 0.672, 0.4882, 0.6607], ["O", 0.8699, 0.3036, 0.2808], ["Zr", 0.6306, 0.6821, 0.7018], ["Zr", 0.957, 0.9316, 0.4298], ["O", 0.6115, 0.0658, 0.4265], ["O", 0.8736, 0.5796, 0.9045], ["O", 0.2952, 0.3845, 0.9562], ["O", 0.5774, 0.3566, 0.3448], ["O", 0.5834, 0.6107, 0.8661], ["O", 0.7627, 0.4219, 0.0309], ["O", 0.2075, 0.4239, 0.6579], ["O", 0.6633, 0.9795, 0.9678], ["O", 0.3205, 0.6897, 0.2959], ["O", 0.5311, 0.7971, 0.3554], ["Ca", 0.1318, 0.0048, 0.8539], ["Zr", 0.4442, 0.5146, 0.9325], ["O", 0.8191, 0.1697, 0.9528], ["O", 0.2968, 0.1739, 0.7808], ["O", 0.4409, 0.9622, 0.852], ["O", 0.9515, 0.3742, 0.8468], ["Ca", 0.4402, 0.9859, 0.0506], ["O", 0.0627, 0.8383, 0.3095], ["Ca", 0.3653, 0.0229, 0.6688], ["Ca", 0.726, 0.4185, 0.2258], ["Zr", 0.4065, 0.7147, 0.4678], ["Ca", 0.4817, 0.221, 0.4717], ["O", 0.9346, 0.9924, 0.8555], ["O", 0.3002, 0.1484, 0.5232], ["O", 0.2979, 0.9397, 0.2972], ["O", 0.4058, 0.6234, 0.0604], ["Ca", 0.1591, 0.2269, 0.6287], ["O", 0.9016, 0.0882, 0.3653], ["O", 0.7564, 0.5256, 0.3952], ["Zr", 0.2228, 0.8097, 0.2058], ["Zr", 0.8349, 0.9797, 0.994], ["O", 0.4648, 0.6509, 0.6264]]}, "structure_after_r2scan": {"lattice_angstrom": [[11.659, -0.176, 0.106], [-0.176, 11.062, 0.127], [0.106, 0.127, 11.794]], "sites_fractional": [["Ca", 0.7174, 0.074, 0.2577], ["O", 0.0258, 0.5949, 0.4073], ["O", 0.5531, 0.9706, 0.2128], ["Ca", 0.4785, 0.2701, 0.1947], ["Zr", 0.674, 0.701, 0.351], ["O", 0.0442, 0.2636, 0.0447], ["O", 0.8359, 0.7802, 0.3414], ["Zr", 0.3569, 0.4985, 0.6737], ["O", 0.8075, 0.6722, 0.7157], ["O", 0.6421, 0.8504, 0.7217], ["O", 0.082, 0.3467, 0.4638], ["Zr", 0.4448, 0.5831, 0.2234], ["O", 0.6822, 0.2925, 0.5431], ["O", 0.3953, 0.146, 0.0645], ["Zr", 0.8859, 0.1838, 0.7888], ["Ca", 0.7291, 0.6382, 0.0179], ["Zr", 0.9685, 0.6795, 0.2703], ["O", 0.4524, 0.3887, 0.7911], ["Ca", 0.1714, 0.8516, 0.556], ["Zr", 0.3921, 0.237, 0.9239], ["O", 0.3369, 0.5937, 0.8163], ["Ca", 0.1986, 0.3819, 0.1282], ["Zr", 0.6751, 0.2719, 0.9855], ["O", 0.6759, 0.6654, 0.521], ["O", 0.2846, 0.8671, 0.0693], ["O", 0.9562, 0.4982, 0.6286], ["O", 0.6293, 0.6187, 0.2005], ["Zr", 0.1079, 0.4963, 0.5373], ["O", 0.3617, 0.4324, 0.2186], ["O", 0.7497, 0.0668, 0.7305], ["O", 0.524, 0.3739, 0.0115], ["O", 0.1034, 0.7937, 0.9079], ["Zr", 0.2326, 0.1122, 0.3706], ["Ca", 0.8711, 0.6529, 0.529], ["O", 0.2607, 0.6112, 0.5391], ["Zr", 0.9815, 0.1794, 0.1929], ["O", 0.8676, 0.7965, 0.0229], ["O", 0.8855, 0.201, 0.6046], ["Zr", 0.9363, 0.4127, 0.0279], ["Ca", 0.8919, 0.3213, 0.4374], ["O", 0.0533, 0.1733, 0.772], ["Ca", 0.8504, 0.8796, 0.6968], ["Zr", 0.4721, 0.9745, 0.3563], ["Zr", 0.0093, 0.6847, 0.9968], ["Zr", 0.8426, 0.4891, 0.7646], ["O", 0.2145, 0.913, 0.7207], ["Ca", 0.1413, 0.3366, 0.8515], ["O", 0.802, 0.9613, 0.5172], ["O", 0.099, 0.6971, 0.1515], ["Zr", 0.7225, 0.1089, 0.5637], ["Zr", 0.5907, 0.311, 0.7116], ["Ca", 0.2916, 0.7902, 0.8657], ["Zr", 0.5931, 0.9981, 0.8065], ["O", 0.476, 0.3971, 0.5801], ["O", 0.8941, 0.581, 0.1463], ["O", 0.6641, 0.2251, 0.147], ["O", 0.8853, 0.033, 0.1413], ["O", 0.3734, 0.8798, 0.5069], ["O", 0.0958, 0.0304, 0.4667], ["O", 0.5613, 0.1877, 0.8664], ["O", 0.7402, 0.3237, 0.7991], ["O", 0.1426, 0.2003, 0.252], ["O", 0.5114, 0.582, 0.3934], ["O", 0.401, 0.1472, 0.3286], ["O", 0.0821, 0.5082, 0.0113], ["O", 0.9792, 0.8261, 0.5509], ["O", 0.5494, 0.129, 0.6544], ["Zr", 0.6246, 0.4652, 0.4819], ["O", 0.6769, 0.4838, 0.6667], ["O", 0.9044, 0.3349, 0.2069], ["Zr", 0.6309, 0.671, 0.7025], ["Zr", 0.9482, 0.9424, 0.4198], ["O", 0.6037, 0.0722, 0.428], ["O", 0.8912, 0.5771, 0.9076], ["O", 0.2996, 0.3838, 0.9655], ["O", 0.5836, 0.3625, 0.3479], ["O", 0.593, 0.6067, 0.8655], ["O", 0.7578, 0.4265, 0.0242], ["O", 0.1995, 0.4135, 0.6686], ["O", 0.6584, 0.9557, 0.9607], ["O", 0.3334, 0.7022, 0.2977], ["O", 0.5466, 0.8089, 0.3833], ["Ca", 0.1229, 0.0059, 0.8566], ["Zr", 0.4443, 0.5186, 0.9352], ["O", 0.8136, 0.1653, 0.9556], ["O", 0.2774, 0.1635, 0.8256], ["O", 0.4352, 0.9466, 0.8465], ["O", 0.9447, 0.363, 0.8496], ["Ca", 0.4593, 0.9597, 0.0507], ["O", 0.0554, 0.8496, 0.3028], ["Ca", 0.3517, 0.045, 0.6806], ["Ca", 0.7289, 0.4263, 0.2206], ["Zr", 0.4086, 0.7101, 0.475], ["Ca", 0.4788, 0.2291, 0.4766], ["O", 0.9223, 0.9908, 0.8501], ["O", 0.2872, 0.1602, 0.5257], ["O", 0.2845, 0.9513, 0.3112], ["O", 0.4263, 0.635, 0.06], ["Ca", 0.1041, 0.1954, 0.594], ["O", 0.8951, 0.1231, 0.3522], ["O", 0.773, 0.5191, 0.3887], ["Zr", 0.222, 0.8153, 0.213], ["Zr", 0.8289, 0.9717, 0.9923], ["O", 0.4693, 0.6462, 0.6255]]}, "run_times": ["r²SCAN and HSE06 on the channel's crystal in our DFT code (4 atoms): 11 s on 16 vCPUs (Intel Xeon).", "melt, quench and vibrations of the glass with PET-MAD, 6 runs (104 atoms): 931 to 984 s each on 4 vCPUs (Intel Xeon).", "r²SCAN relaxation of the glass in our DFT code, 6 runs (104 atoms): 106 to 472 s each on 16 vCPUs (AMD EPYC, Intel Xeon).", "levels of the glass in our DFT code, once with HSE06 and twice with dielectric-dependent PBE0, 6 runs (104 atoms): 231 to 384 s each on 16 vCPUs (AMD EPYC).", "melt and quench of the insulator on the channel with PET-MAD, 10 runs (286 atoms): 710 to 1,575 s each on 16 vCPUs (AMD EPYC, Intel Xeon).", "r²SCAN relaxation of the stack in our DFT code, 10 runs (376 atoms): 304 to 622 s each on 16 vCPUs (AMD EPYC, Intel Xeon)."]}